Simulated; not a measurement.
{"formula": "InSb2S4F", "space_group": "C2/m", "property": "band gap", "method": {"name": "HSE06, without phonons or spin–orbit coupling, but for the values that name the coupling", "program": "dft", "known_error": "In our tests on 150 semiconductors to which it gave 1 to 4 eV, HSE06 missed the measured gap by 0.3 eV on average, and was up to about 1 eV too narrow in ionic ones."}, "notes": ["HSE06's band edges were sought on its k-mesh, at points where the ground state's bands lie at or near their edges, and where its own levels pointed to a narrower gap. So a place that symmetry doesn't fix is usually taken from those bands, and is only rough.", "The change that spin–orbit coupling makes to the gap is from HSE06 made self-consistent with it.", "Coordinates of k are in the reciprocal axes of the conventional cell."], "values": {"band_gap_eV": 1.89, "gap_type": "indirect", "valence_top_at": "near k = (1, 0.07, −0.5)", "conduction_bottom_at": "near k = (0.67, 0, −0.5)", "least_direct_gap_eV": 1.95, "least_direct_gap_at": "near k = (0.8, 0, −0.51)", "band_gap_with_spin_orbit_eV": 1.85, "least_direct_gap_with_spin_orbit_eV": 1.91}, "structure": {"cell": {"a": 19.84, "b": 3.77, "c": 10.92, "beta": 116.94}, "sites": [["In", "4i", 0.164, 0, 0.4598], ["Sb", "4i", 0.1982, 0, 0.0963], ["Sb", "4i", 0.4464, 0, 0.2446], ["S", "4i", 0.0355, 0, 0.2483], ["S", "4i", 0.1844, 0, 0.855], ["S", "4i", 0.2921, 0, 0.6605], ["S", "4i", 0.4075, 0, 0.9952], ["F", "4i", 0.3712, 0, 0.4718]], "relaxed_in": "r²SCAN+rVV10", "starting_structure": "a calculated one from the Open Quantum Materials Database"}, "ground_state": {"method": "r²SCAN+rVV10", "program": "dft", "energy_above_hull_meV_per_atom": 52, "band_gap_eV": 1.45, "band_gap_with_spin_orbit_eV": 1.41, "magnetic_order": "none"}, "notes_on_the_results": {"notes": ["At their nearest, the two edges' k-points lie 0.16 Å⁻¹ apart."]}, "run_times": {"this_property": ["HSE06 single point with band energies, 2 runs (16 atoms): 24 s (15 k-points, bands at 3 k-points) and 51 s (48 k-points, bands at 6 k-points) on 16 vCPUs (AMD EPYC).", "HSE06+SOC single point with band energies (16 atoms, 15 k-points, bands at 3 k-points): 85 s on 32 vCPUs (AMD EPYC).", "Together these used 65 vCPU-minutes."]}}